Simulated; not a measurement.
{"material": "amorphous SiO₂/largely crystalline HfO₂ with an oxide layer of 75% Sc and 25% V", "family": "dipole layers between amorphous silica and largely crystalline hafnia", "design": {"dopant": "V", "codopant": "Sc", "share": 75}, "added_cations_1e14_per_cm2": {"Sc": 5.44, "V": 1.81}, "method": "Learned potentials made this structure. NEP89 quenched the two films, and PET-MAD relaxed them, and then, with every mass set to 25 u, melted the middle of the stack at 5000 K, held it at 3200 K for 4.5 ps, cooled it to 1400 K in 9 ps and then to 100 K, and relaxed it. r²SCAN at 500 eV (PAW, Γ point, dipole correction) then relaxed it for up to 12 steps, towards 0.12 eV/Å. Atoms tagged 0 stayed where the potentials put them, and those tagged 2 moved as one body. The undoped stacks' and crystalline oxides' values were calculated beforehand in the DFT code, with the same PAW files. A threshold shift is the vacuum step of a blank, which is the same stack with a layer of HfO₂, less this stack's.", "check_against_measurements": "This method missed its check: for six elements, differences between mean shifts were 0.32 V off, where 0.25 was allowed and predicting no change gives 0.44. That supports a large change's direction, and not its size. The other quantities are unchecked. Measured with Sc alone, in other stacks: −0.05 V for a whole film of its oxide, with fixed charge taken out (Adachi et al., ECS Transactions 11(4), 157, 2007). No measured shift was compared for V.", "limits": "There is no silicon channel, gate metal or fixed charge, and the layer was put at the interface by hand. The potentials have no explicit long-range electrostatics. PET-MAD's energies favour large dipoles more than r²SCAN's do, so it probably exaggerates differences between layers. The slab's free faces can set its gap. The melt's height is fixed by an assumed volume for each oxide, which the added thickness mostly repeats.", "note": "This is one small glass. Its step scatters from glass to glass by 0.6 to 1.2 V, depending on the layer, so only the mean of many is a prediction. A state's shares are as the DFT code divides it among the atoms, and another division would give other shares.", "zero_of_the_shifts": "The blank only adds HfO₂ to HfO₂, which should shift nothing, yet its vacuum step lies 0.26 ± 0.05 V from that of the stack with no layer, for an unknown cause. So the zero of these shifts is unsure by about that much, and those from the blank were mostly more negative than the measured ones. This layer's mean shift is negative from the blank and positive from the stack with no layer, so the calculation doesn't show which way it moves a threshold.", "threshold_shift_of_all_cells_V": {"mean": -0.195, "standard_error": 0.083, "cells": 126, "mean_from_the_stack_with_no_layer": 0.074}, "r2SCAN": {"vacuum_step_hafnia_less_silica_eV": -1.339, "slab_gap_eV": 2.716, "highest_filled_state_shares": {"O": 0.94, "Si": 0.0, "Hf": 0.05, "V": 0.0, "Sc": 0.0}, "lowest_empty_state_shares": {"O": 0.28, "Si": 0.0, "Hf": 0.06, "V": 0.66, "Sc": 0.01}, "threshold_shift_V": -0.232, "largest_force_left_eV_per_angstrom": 0.094, "dopants": {"Sc": {"effective_coordination_number": 4.55, "oxygen_bond_angstrom": 2.061, "share_of_its_oxygens_on_Si": 0.5, "share_of_its_oxygens_on_Hf": 0.35}, "V": {"effective_coordination_number": 3.71, "oxygen_bond_angstrom": 1.709, "share_of_its_oxygens_on_Si": 0.12, "share_of_its_oxygens_on_Hf": 0.5}}, "Si_O_Si_bridges": 40, "oxygens_on_one_Si": 16, "O_O_bonds": 0}, "structure_from_the_learned_potentials": {"cell_angstrom": [10.5, 10.5, 29.0], "elements": "O Si Si O O Si Si O O Si O O O O O O Si Si O O O O O Si O O O O O Si O O Si Si Si O O O O O Si O Si O O Si O Si O O O O O O Si Si Si O Si O Si O O O O O Si Si Si O O O O O O O Hf O O Hf Hf O Hf O Hf O O Hf O O O Hf O O Hf O Hf O O Hf O O O O Hf O O O Hf Hf O O O Hf O Hf O Hf O O O Hf O Hf O Hf O O O Hf O O Hf O O Hf O Hf O O O Hf O O V O O O O Sc O Sc V O O O Sc O O O Sc O O Sc Sc O", "tags": "0111011010010010000011001111000001011000110100110100011000110100110110001221211212112121121222211112112222122112222121112112211212111221221121221111111111111111111111", "positions_angstrom": [[3.617, 1.126, 7.383], [9.782, 4.615, 15.426], [8.177, 0.804, 11.919], [8.414, 1.142, 10.346], [2.63, 7.328, 5.556], [6.738, 5.738, 11.752], [1.738, 1.078, 10.815], [6.095, 4.151, 5.793], [6.78, 4.179, 12.15], [1.507, 3.139, 6.179], [9.418, 0.23, 6.01], [1.998, 8.165, 10.053], [2.141, 4.634, 5.94], [0.182, 6.115, 6.002], [6.011, 2.796, 10.145], [10.441, 2.784, 5.847], [6.279, 2.517, 5.983], [1.749, 6.162, 6.332], [7.219, 9.412, 6.862], [8.988, 1.961, 7.933], [2.375, 10.241, 11.485], [9.596, 4.298, 13.865], [2.459, 2.173, 5.282], [8.832, 9.543, 6.963], [4.474, 2.941, 12.402], [4.423, 8.551, 11.002], [9.868, 7.775, 10.903], [3.352, 6.504, 14.92], [9.32, 8.074, 6.566], [2.61, 7.685, 8.652], [4.846, 8.746, 6.323], [6.202, 2.205, 7.582], [6.778, 5.261, 6.784], [9.464, 8.578, 12.27], [9.443, 6.507, 6.938], [9.195, 7.498, 13.459], [8.209, 9.663, 12.108], [1.699, 2.822, 7.774], [9.465, 6.393, 8.57], [7.808, 2.2, 5.532], [5.697, 8.786, 16.567], [5.512, 6.224, 10.804], [3.26, 8.761, 6.099], [10.32, 5.061, 10.833], [5.09, 1.649, 5.267], [9.194, 1.832, 6.308], [2.905, 1.658, 9.874], [2.808, 8.695, 11.36], [9.324, 9.931, 8.461], [7.98, 6.137, 10.836], [3.969, 6.852, 8.965], [2.619, 8.9, 7.577], [6.53, 4.688, 8.283], [0.421, 0.982, 9.846], [5.936, 2.823, 11.765], [3.077, 2.262, 8.41], [6.088, 8.315, 7.229], [6.265, 6.781, 6.739], [9.481, 6.308, 10.232], [1.461, 2.079, 12.071], [3.602, 1.123, 5.752], [4.218, 1.603, 14.796], [8.343, 5.433, 6.439], [1.749, 6.509, 7.94], [6.444, 6.556, 13.149], [0.195, 9.474, 12.809], [5.746, 3.326, 8.66], [9.444, 0.907, 9.133], [5.08, 7.502, 9.925], [5.972, 8.356, 8.862], [3.092, 10.142, 5.249], [4.138, 3.494, 8.51], [6.364, 2.25, 17.554], [0.303, 7.982, 21.727], [0.352, 9.733, 23.682], [5.441, 7.612, 17.616], [1.718, 9.731, 22.207], [8.575, 7.73, 16.606], [0.936, 1.295, 18.034], [6.966, 2.724, 22.226], [6.116, 0.973, 19.367], [5.555, 0.979, 21.737], [8.808, 9.637, 17.25], [3.177, 1.768, 17.29], [9.558, 4.475, 23.318], [9.618, 10.454, 15.658], [8.41, 9.729, 23.747], [0.62, 4.404, 19.598], [8.426, 5.418, 15.88], [8.078, 4.474, 21.939], [1.815, 4.611, 12.974], [6.966, 6.225, 22.225], [3.153, 9.729, 23.742], [8.412, 6.228, 23.747], [1.717, 2.73, 22.204], [4.463, 9.582, 13.6], [5.432, 8.088, 19.588], [9.76, 3.317, 16.528], [4.454, 4.668, 17.717], [6.97, 9.726, 22.221], [6.999, 2.812, 20.014], [6.742, 9.689, 20.113], [5.596, 2.724, 23.698], [5.551, 4.474, 21.739], [1.716, 6.231, 22.207], [2.832, 7.981, 21.923], [3.504, 7.998, 19.502], [8.081, 7.976, 21.934], [9.556, 7.977, 23.317], [5.609, 4.322, 19.446], [7.874, 7.332, 19.002], [5.552, 7.97, 21.739], [8.411, 2.724, 23.751], [9.558, 0.978, 23.316], [5.597, 6.223, 23.698], [10.356, 0.779, 19.582], [0.301, 4.48, 21.726], [2.955, 1.217, 19.23], [1.702, 10.101, 20.013], [1.662, 4.273, 17.861], [0.354, 2.73, 23.683], [1.437, 2.678, 16.601], [4.492, 2.493, 19.607], [4.299, 4.478, 23.32], [5.596, 9.727, 23.688], [1.601, 8.02, 19.226], [9.822, 5.642, 18.459], [2.835, 0.979, 21.921], [10.167, 9.36, 18.724], [4.3, 7.977, 23.32], [4.47, 10.423, 19.065], [3.034, 3.798, 15.611], [8.27, 2.95, 18.058], [2.831, 4.483, 21.923], [0.352, 6.228, 23.684], [2.839, 5.627, 16.756], [0.306, 0.984, 21.725], [4.301, 0.977, 23.318], [5.914, 6.18, 20.068], [1.676, 2.666, 20.132], [8.083, 0.977, 21.931], [0.166, 0.502, 14.084], [3.154, 2.73, 23.734], [3.154, 6.232, 23.739], [3.74, 10.444, 14.843], [2.072, 10.274, 14.713], [8.497, 0.89, 18.521], [1.118, 2.216, 14.689], [1.904, 7.219, 17.479], [2.882, 2.961, 13.534], [1.457, 6.197, 20.1], [1.632, 6.318, 13.835], [8.384, 6.302, 17.877], [0.731, 5.419, 15.551], [2.662, 7.704, 12.647], [9.684, 2.937, 19.465], [4.66, 7.568, 13.678], [6.779, 9.843, 17.163], [9.363, 1.485, 12.824], [4.311, 9.63, 16.279], [7.828, 6.995, 14.726], [6.757, 1.503, 12.292], [7.324, 4.78, 18.233], [0.078, 3.73, 12.274], [4.625, 2.837, 16.577], [6.104, 8.073, 15.152]]}, "structure_after_r2SCAN": {"cell_angstrom": [10.5, 10.5, 29.0], "elements": "O Si Si O O Si Si O O Si O O O O O O Si Si O O O O O Si O O O O O Si O O Si Si Si O O O O O Si O Si O O Si O Si O O O O O O Si Si Si O Si O Si O O O O O Si Si Si O O O O O O O Hf O O Hf Hf O Hf O Hf O O Hf O O O Hf O O Hf O Hf O O Hf O O O O Hf O O O Hf Hf O O O Hf O Hf O Hf O O O Hf O Hf O Hf O O O Hf O O Hf O O Hf O Hf O O O Hf O O V O O O O Sc O Sc V O O O Sc O O O Sc O O Sc Sc O", "tags": "0111011010010010000011001111000001011000110100110100011000110100110110001221211212112121121222211112112222122112222121112112211212111221221121221111111111111111111111", "positions_angstrom": [[3.617, 1.126, 7.383], [9.764, 4.895, 15.263], [8.142, 0.904, 11.89], [8.354, 1.148, 10.302], [2.63, 7.328, 5.556], [6.764, 5.81, 11.742], [1.714, 1.129, 10.798], [6.095, 4.151, 5.793], [6.829, 4.252, 12.138], [1.507, 3.139, 6.179], [9.418, 0.23, 6.01], [2.002, 8.205, 10.032], [2.141, 4.634, 5.94], [0.182, 6.115, 6.002], [6.054, 2.826, 10.136], [10.441, 2.784, 5.847], [6.279, 2.517, 5.983], [1.749, 6.162, 6.332], [7.219, 9.412, 6.862], [8.988, 1.961, 7.933], [2.441, 10.322, 11.412], [9.546, 4.486, 13.734], [2.459, 2.173, 5.282], [8.832, 9.543, 6.963], [4.474, 3.125, 12.304], [4.45, 8.552, 10.998], [9.851, 7.913, 10.817], [3.399, 6.735, 14.752], [9.32, 8.074, 6.566], [2.61, 7.685, 8.652], [4.846, 8.746, 6.323], [6.202, 2.205, 7.582], [6.778, 5.261, 6.784], [9.524, 8.74, 12.189], [9.443, 6.507, 6.938], [9.367, 7.648, 13.386], [8.207, 9.767, 12.13], [1.699, 2.822, 7.774], [9.465, 6.393, 8.57], [7.808, 2.2, 5.532], [5.754, 9.105, 16.361], [5.513, 6.218, 10.791], [3.26, 8.761, 6.099], [10.321, 5.18, 10.808], [5.09, 1.649, 5.267], [9.194, 1.832, 6.308], [2.882, 1.728, 9.884], [2.827, 8.784, 11.298], [9.324, 9.931, 8.461], [7.982, 6.255, 10.822], [3.969, 6.852, 8.965], [2.619, 8.9, 7.577], [6.53, 4.688, 8.283], [0.389, 1.004, 9.856], [5.95, 2.919, 11.745], [3.077, 2.262, 8.41], [6.088, 8.315, 7.229], [6.265, 6.781, 6.739], [9.479, 6.415, 10.214], [1.434, 2.108, 12.067], [3.602, 1.123, 5.752], [4.221, 1.852, 14.668], [8.343, 5.433, 6.439], [1.749, 6.509, 7.94], [6.481, 6.683, 13.1], [0.223, 9.717, 12.633], [5.746, 3.326, 8.66], [9.422, 0.909, 9.129], [5.089, 7.493, 9.913], [5.972, 8.356, 8.862], [3.092, 10.142, 5.249], [4.138, 3.494, 8.51], [6.412, 2.636, 17.362], [0.392, 8.428, 21.501], [0.441, 10.18, 23.456], [5.546, 7.946, 17.438], [1.807, 10.178, 21.981], [8.604, 8.078, 16.437], [0.991, 1.668, 17.844], [7.056, 3.171, 22.0], [6.169, 1.404, 19.182], [5.644, 1.426, 21.511], [8.839, 9.998, 17.09], [3.238, 2.177, 17.143], [9.647, 4.922, 23.092], [9.649, 10.727, 15.472], [8.499, 10.176, 23.521], [0.667, 4.824, 19.386], [8.435, 5.73, 15.719], [8.167, 4.921, 21.713], [1.78, 4.758, 12.835], [7.056, 6.672, 21.999], [3.242, 10.176, 23.516], [8.501, 6.675, 23.521], [1.806, 3.177, 21.978], [4.444, 9.806, 13.458], [5.471, 8.543, 19.376], [9.789, 3.639, 16.385], [4.515, 5.036, 17.512], [7.059, 10.173, 21.995], [7.075, 3.25, 19.803], [6.84, 10.124, 19.887], [5.686, 3.171, 23.472], [5.64, 4.921, 21.513], [1.805, 6.678, 21.981], [2.922, 8.428, 21.697], [3.546, 8.434, 19.253], [8.17, 8.423, 21.708], [9.646, 8.424, 23.091], [5.65, 4.754, 19.245], [7.962, 7.733, 18.865], [5.641, 8.417, 21.513], [8.5, 3.171, 23.525], [9.648, 1.425, 23.09], [5.686, 6.67, 23.472], [10.413, 1.178, 19.377], [0.39, 4.927, 21.5], [3.031, 1.63, 19.072], [1.767, 10.523, 19.81], [1.709, 4.666, 17.666], [0.443, 3.177, 23.457], [1.476, 3.048, 16.437], [4.558, 2.912, 19.443], [4.389, 4.925, 23.094], [5.685, 10.174, 23.462], [1.646, 8.429, 18.976], [9.852, 6.009, 18.251], [2.924, 1.426, 21.695], [10.239, 9.736, 18.527], [4.389, 8.424, 23.094], [4.545, 10.828, 18.892], [3.07, 4.121, 15.421], [8.31, 3.346, 17.898], [2.92, 4.93, 21.697], [0.442, 6.675, 23.458], [2.914, 5.977, 16.598], [0.395, 1.431, 21.499], [4.39, 1.424, 23.092], [5.926, 6.62, 19.841], [1.758, 3.11, 19.914], [8.172, 1.424, 21.705], [0.227, 0.749, 13.922], [3.243, 3.177, 23.508], [3.243, 6.678, 23.513], [3.751, 10.689, 14.698], [2.082, 10.52, 14.588], [8.557, 1.28, 18.303], [1.117, 2.49, 14.567], [1.958, 7.589, 17.249], [2.88, 3.179, 13.43], [1.531, 6.616, 19.868], [1.608, 6.472, 13.689], [8.402, 6.697, 17.712], [0.712, 5.678, 15.371], [2.647, 7.859, 12.6], [9.751, 3.322, 19.276], [4.674, 7.778, 13.534], [6.816, 10.196, 16.919], [9.328, 1.677, 12.711], [4.326, 9.895, 16.132], [7.874, 7.298, 14.582], [6.722, 1.581, 12.3], [7.348, 5.191, 18.051], [0.047, 3.825, 12.209], [4.686, 3.174, 16.355], [6.137, 8.379, 14.95]]}, "run_times": ["melt and quench of 2 cells with the learned potential PET-MAD, 64 runs (166 atoms): 2,687 to 6,491 s each on 4 vCPUs (AMD EPYC, Intel Xeon).", "r²SCAN relaxation, 128 runs (166 atoms): 112 to 1,077 s each on 16 vCPUs (AMD EPYC, Intel Xeon).", "HSE06 single point, 4 runs (166 atoms): 555 to 1,062 s each on 16 vCPUs (AMD EPYC, Intel Xeon)."]}